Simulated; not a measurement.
{"formula": "YBiO2Se", "space_group": "P2_1/m", "property": "Bader charges", "method": {"name": "r²SCAN, with Bader's analysis of the density", "program": "our DFT code", "known_error": "In our tests on over 100 crystals, our DFT code's and VASP's mean charges of an element differed by 0.01 e in the median, and by about 0.3 e at most, in perchlorates, where our DFT code's match a calculation with all the electrons."}, "notes": ["Sites are numbered by element in the order of the structure's list, and are given only where an element's atoms differ by 0.05 e or more.", "A Bader charge is not an oxidation state: in a salt it's usually smaller, and in an alloy it also counts how the atoms share the space.", "Our own script averages the atoms' charges, and gives any maximum of the density on a bond between two like atoms of a non-metal or metalloid to those atoms.", "The values leave out spin–orbit coupling.", "The remaining notes are on the crystal's structure and ground state.", "Without spin–orbit coupling, the gap in r²SCAN of a compound of Pb, Bi or Po can be far wider than the real one, as it is in PbTe and Bi₂Te₃.", "With spin–orbit coupling a gap in r²SCAN is usually too narrow, so it needn't be nearer the real one than the gap without."], "values": {"mean_charges_e": {"Y": 2.16, "Bi": 1.79, "O": -1.34, "Se": -1.27}, "charges_of_unlike_sites_e": {"O1": -1.38, "O2": -1.29}, "mean_basin_volumes_Å3": {"Y": 13.6, "Bi": 20.6, "O": 13.6, "Se": 35.2}}, "structure": {"cell": {"a": 6.527, "b": 3.996, "c": 7.701, "beta": 105.68}, "sites": [["Y", "2e", 0.184, 0.25, 0.4258], ["Bi", "2e", 0.1883, 0.25, 0.9098], ["O", "2e", 0.9809, 0.25, 0.6267], ["O", "2e", 0.9965, 0.25, 0.1214], ["Se", "2e", 0.5572, 0.25, 0.2901]], "relaxed_in": "r²SCAN", "starting_structure": "a calculated one from the Alexandria database"}, "ground_state": {"method": "r²SCAN", "program": "our DFT code", "energy_above_hull_meV_per_atom": 82, "magnetic_order": "none"}, "run_times": {"this_property": ["Our DFT code, r²SCAN single point with Bader charges (10 atoms, 200 k-points): 21 s on 4 vCPUs (AMD EPYC)."]}}